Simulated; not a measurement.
{"formula": "Ti5Nb2Mo5", "space_group": "C2/m", "property": "plasma frequency and Fermi velocity", "method": {"name": "r²SCAN", "program": "The DFT code and BoltzTraP2 26.3.1", "known_error": "In our tests on 28 metals, its plasma frequencies missed the measured ones by 13% in the median and were mostly too high, most of all in the magnets Fe and FeSn, at 1.7 and 2.6 times the measured."}, "notes": ["BoltzTraP2 interpolated the bands from 6282 irreducible k-points. The sums over the Fermi surface are at 300 K, without spin–orbit coupling. The plasma frequency is Drude's, unscreened. All electrons are taken to have one mean free path λ, which isn't calculated. Correlations that make electrons heavier are left out."], "values": {"plasma_frequency_eV": 3.78, "rms_fermi_velocity_1e5_m_per_s": 3.06, "resistivity_times_mean_free_path_1e-16_ohm_m2": 11.7, "lowest_plasma_frequency_eV": 2.9, "highest_plasma_frequency_eV": 4.24, "resistivity_times_mean_free_path_along_best_axis_1e-16_ohm_m2": 9.93, "resistivity_times_mean_free_path_along_worst_axis_1e-16_ohm_m2": 17.3}, "structure": {"cell": {"a": 13.669, "b": 4.415, "c": 7.893, "beta": 124.9}, "sites": [["Ti", "2a", 0, 0, 0], ["Ti", "4i", 0.0791, 0, 0.4239], ["Ti", "4i", 0.1745, 0, 0.8542], ["Nb", "4i", 0.3357, 0, 0.6798], ["Mo", "2d", 0, 0.5, 0.5], ["Mo", "4i", 0.2549, 0, 0.2649], ["Mo", "4i", 0.4216, 0, 0.0956]], "relaxed_in": "r²SCAN", "starting_structure": "a calculated one from the Alexandria database"}, "ground_state": {"method": "r²SCAN", "program": "dft", "energy_above_hull_meV_per_atom": 10, "magnetic_order": "none"}, "notes_on_the_results": {"notes": ["The plasma frequency is 4.24 eV at 24° from [101], 4.06 at 11° from [10−1] and 2.90 along b, with a root mean square of 3.78. On their own k-mesh, these sums have 0.95 states per eV and atom at the Fermi level.", "The resistivity times λ is 9.93 × 10⁻¹⁶ Ω m² at 3° from the normal to the bc plane, 10.1 at 3° from c and 17.3 along b, with a harmonic mean of 11.7."]}, "run_times": {"this_property": ["r²SCAN single point with band energies, 15 runs (12 atoms, 240 k-points): from 13 s (bands at 119 k-points) to 46 s (bands at 1,047 k-points) on 16 vCPUs (AMD EPYC), summing to 7.8 min.", "BoltzTraP2, band interpolation and Boltzmann transport, 4 runs (12 atoms): from 5 s (10 bands, 119 irreducible k-points) to 38 s (11 bands, 2,186 irreducible k-points) on 4 vCPUs (AMD EPYC), summing to 60 s.", "BoltzTraP2, band interpolation and Boltzmann transport (12 atoms, 11 bands, 6,282 irreducible k-points): 93 s on 32 vCPUs (Intel Xeon).", "Together these used 3.0 vCPU-hours."]}}